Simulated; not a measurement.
{"formula": "Ba2SrGa2Sn2", "space_group": "Immm", "property": "plasma frequency and Fermi velocity", "method": {"name": "r²SCAN", "program": "The DFT code and BoltzTraP2 26.3.1", "known_error": "In our tests on 28 metals, its plasma frequencies missed the measured ones by 13% in the median and were mostly too high, most of all in the magnets Fe and FeSn, at 1.7 and 2.6 times the measured."}, "notes": ["BoltzTraP2 interpolated the bands from 433 irreducible k-points. The sums over the Fermi surface are at 300 K, without spin–orbit coupling. The plasma frequency is Drude's, unscreened. All electrons are taken to have one mean free path λ, which isn't calculated. Correlations that make electrons heavier are left out."], "structure": {"cell": {"a": 4.558, "b": 5.09, "c": 20.394}, "sites": [["Ba", "4i", 0, 0, 0.1801], ["Sr", "2b", 0, 0.5, 0.5], ["Ga", "4j", 0.5, 0, 0.4412], ["Sn", "4i", 0, 0, 0.3673]], "relaxed_in": "r²SCAN", "starting_structure": "a calculated one from the Open Quantum Materials Database"}, "values": {"plasma_frequency_eV": 2.13, "rms_fermi_velocity_1e5_m_per_s": 4.56, "resistivity_times_mean_free_path_1e-16_ohm_m2": 50.9, "lowest_plasma_frequency_eV": 0.91, "highest_plasma_frequency_eV": 2.91, "resistivity_times_mean_free_path_along_best_axis_1e-16_ohm_m2": 28.1, "resistivity_times_mean_free_path_along_worst_axis_1e-16_ohm_m2": 270}, "ground_state": {"method": "r²SCAN", "program": "dft", "energy_above_hull_meV_per_atom": 26, "magnetic_order": "none"}, "notes_on_the_results": {"notes": ["The plasma frequency is 2.91 eV along a, 2.08 along b and 0.91 along c, with a root mean square of 2.13. On their own k-mesh, these sums have 0.28 states per eV and atom at the Fermi level.", "The resistivity times λ is 28.1 × 10⁻¹⁶ Ω m² along a, 50.9 along b and 270 along c, with a harmonic mean of 50.9."]}, "run_times": {"this_property": ["r²SCAN single point with band energies (7 atoms, 240 k-points, bands at 62 k-points): 18 s on 4 vCPUs (AMD EPYC).", "r²SCAN single point with band energies, 4 runs (7 atoms, 240 k-points): from 9 s (bands at 192 k-points) to 13 s (bands at 320 k-points) on 16 vCPUs (AMD EPYC), summing to 44 s.", "BoltzTraP2, band interpolation and Boltzmann transport, 3 runs (7 atoms, 3 bands): from 3 s (62 irreducible k-points) to 3 s (433 irreducible k-points) on 4 vCPUs (AMD EPYC), summing to 9 s.", "Together these used 14 vCPU-minutes."]}}